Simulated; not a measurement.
{"formula": "SrZnAl2", "space_group": "Cmcm", "property": "orbital make-up of the electronic states", "method": {"name": "r²SCAN, with Löwdin's projections of the states", "program": "our DFT code", "known_error": "In our tests on 61 crystals, our DFT code and VASP agreed within 0.05 eV on a centre and 1 point on a share nine times in ten, but another choice of orbitals often changes a share by 10 to 60% of itself, and typically moves a centre by 0.1 eV, or by 0.3 for an early metal's d and 0.7 for a metal's p."}, "notes": ["Our DFT code projects the states on free atoms' orbitals, made orthogonal by Löwdin's method, and our own script averages over energy, so counts and shares are approximate.", "A shell's centre is the mean energy of the middle 80% of its filled states, over all its element's atoms, and its marks are the means around their 10% and 90% points. Its count includes its share of the bonds, so a formally empty shell has one too.", "In our tests against measurement (in arXiv:1505.05245 and arXiv:2007.11150), r²SCAN put the d states of Zn and Cd 1.6 to 3.2 eV too high.", "Energies are from the Fermi level, and states are counted down to −17 eV. A shell may have gaps between its marks, so its centre is a mean and needn't be a level. Weight in a distant band can pull a mark far out, and the centre too.", "Densities of states are of both spins, and are converged to about 5%, except beside narrow peaks and in dips. Those at the Fermi level are averaged over about 0.1 eV, so beside a steep edge they take in its tail.", "The rest of the states lies in shells that aren't named, such as most elements' outer s, or in no orbital, as between the atoms. Most metals' empty p shells aren't projected on, so their neighbours' counts and shares take in part of that weight.", "The empty d shell of Sr is projected on for the shares, and not for the counts.", "The d shell of Sr is wide enough to take in part of the neighbours' states, so its weight at the Fermi level can be too high."], "structure": {"cell": {"a": 4.164, "b": 11.985, "c": 7.293}, "sites": [["Sr", "4c", 0, 0.0491, 0.25], ["Zn", "4c", 0, 0.7702, 0.25], ["Al", "8f", 0, 0.3296, 0.0634]], "relaxed_in": "r²SCAN", "starting_structure": "a calculated one from the Alexandria database"}, "values": {"filled_shells": {"Zn 3d": {"electrons_per_atom": 9.9, "centre_eV": -8.05, "lower_mark_eV": -8.3, "upper_mark_eV": -7.8}, "Al 3p": {"electrons_per_atom": 2.8, "centre_eV": -2.87, "lower_mark_eV": -7.0, "upper_mark_eV": -0.8}}, "states_at_the_fermi_level_per_eV_per_atom": 0.3, "mean_states_per_eV_per_atom_in_ranges_from_the_fermi_level": {"−1.5 to 0 eV": 0.36, "−0.3 to 0 eV": 0.25, "0 to 0.3 eV": 0.37, "0 to 1.5 eV": 0.47}, "shares_at_the_fermi_level_percent": {"Al 3p": 46, "Sr 4d": 32, "Zn 3d": 1, "the rest": 21}, "states_at_the_fermi_level_per_eV_per_atom_of_its_element": {"Sr 4d": 0.38, "Zn 3d": 0.01, "Al 3p": 0.27}}, "ground_state": {"method": "r²SCAN", "program": "our DFT code", "energy_above_hull_meV_per_atom": 63, "magnetic_order": "none"}, "notes_on_the_results": {"notes": ["Within 1.5 eV of the Fermi level the density of states, per eV and atom and averaged over about 0.1 eV, is highest (0.62) at +1.25 eV. Within 1.5 eV of the Fermi level it is lowest (0.24) at −0.25 eV."]}, "run_times": {"this_property": ["Our DFT code, r²SCAN single point with density of states, 2 runs (8 atoms, 405 k-points, 2,601-point k-mesh for the density of states): 21 to 24 s each on 16 vCPUs (AMD EPYC).", "Of these, the runs added for the analysis of the shells (methods run: r²SCAN) used 6.4 vCPU-minutes.", "Of these, the runs added for the analysis of the Fermi level (methods run: r²SCAN) used 5.6 vCPU-minutes.", "A calculation may also rest on runs that weren't added for it."]}}